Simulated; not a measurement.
{"formula": "Ca2Pd2AgAu5", "space_group": "P4/mbm", "property": "electric field gradients and quadrupole couplings", "method": {"name": "r²SCAN", "program": "our DFT code", "known_error": "These runs use's own PAW data, which differ from the ground state's."}, "notes": ["The gradients are for atoms at rest. Vzz is the tensor's principal value of largest size. A coupling is the size of eQVzz/h, for the isotope's tabulated quadrupole moment Q (Stone, IAEA, INDC(NDS)-0833, 2021). A site's number counts its element's sites in the structure's order.", "Spin–orbit coupling is left out, which can move the gradients at and beside Au. In our tests it moved some heavy elements' by next to nothing, and Bi's in Bi₂Se₃ by over half."], "caution": "Some of these results are doubtful; see the notes after them.", "structure": {"cell": {"a": 9.567, "c": 4.234}, "sites": [["Ca", "4g", 0.1734, 0.6734, 0], ["Pd", "4g", 0.3744, 0.8744, 0], ["Ag", "2a", 0, 0, 0], ["Au", "2c", 0, 0.5, 0.5], ["Au", "8j", 0.0638, 0.2009, 0.5]], "relaxed_in": "r²SCAN", "starting_structure": "a calculated one from the Alexandria database"}, "values": {"sites": {"Ca": {"Vzz_1e21_V_per_m2": -2.17, "asymmetry": 0.6, "isotope": "43Ca", "quadrupole_coupling_size_MHz": 2.14, "highest_NQR_line_MHz": 0.441}, "Pd": {"Vzz_1e21_V_per_m2": -9.31, "asymmetry": 0.42, "isotope": "105Pd", "quadrupole_coupling_size_MHz": 149, "highest_NQR_line_MHz": 43.1}, "Ag": {"Vzz_1e21_V_per_m2": -4.99, "asymmetry": 0.0}, "Au1": {"Vzz_1e21_V_per_m2": 24.8, "asymmetry": 0.56, "Vzz_axis": "at right angles to c", "isotope": "197Au", "quadrupole_coupling_size_MHz": 328, "highest_NQR_line_MHz": 172}, "Au2": {"Vzz_1e21_V_per_m2": -15.3, "asymmetry": 0.82, "Vzz_axis": "at right angles to c", "isotope": "197Au", "quadrupole_coupling_size_MHz": 202, "highest_NQR_line_MHz": 112}}}, "ground_state": {"method": "r²SCAN", "program": "our DFT code", "energy_above_hull_meV_per_atom": 20, "magnetic_order": "none"}, "notes_on_the_results": {"notes": ["At Au2, a coarser mesh of k-points changes the gradient by 7%.", "By Löwdin's projections in our DFT code, Au1's d orbitals hold 9.71 electrons, and dxy + dx²−y² − (dxz + dyz)/2 − dz² is −0.02, with z along the axis of Vzz; Au2's d orbitals hold 9.75 electrons, and dxy + dx²−y² − (dxz + dyz)/2 − dz² is +0.01, with z along the axis of Vzz. These counts move charge from anions to cations, so they compare only between sites with like neighbours, and to about 0.03 electron. A positive imbalance makes Vzz more positive, but uneven p orbitals, which aren't counted, often outweigh it.", "The gradient at Pd is what is left of large parts that cancel. In our repeats of gradients over 0.3 × 10²¹ V/m² that passed our other checks, our DFT code's and VASP's sizes differed by over a quarter at 3 of 36 sites of Pd.", "The gradient at Au1 and Au2 is less sure than the known error says. Those of linear gold(I) were 11 to 38% too small, and those of square-planar gold(III) up to 1.9 mm/s off, most of all where the measured one is near zero.", "At Ca, Pd and Ag, a coarser mesh of k-points may change the gradient by up to a quarter, or by 0.04 × 10²¹ V/m² where it is small.", "Where the asymmetry is near 1, Vzz's sign and axis say little."]}, "run_times": {"this_property": ["Our DFT code, r²SCAN single point with electric field gradients (20 atoms, 500 k-points): 2.5 min on 4 vCPUs (Intel Xeon).", "Our DFT code, r²SCAN single point with electric field gradients on a coarser k-mesh as a check (20 atoms, 224 k-points): 1.8 min on 4 vCPUs (Intel Xeon).", "Our DFT code, r²SCAN single point (20 atoms, 224 k-points): 28 s on 16 vCPUs (Intel Xeon).", "Together these used 25 vCPU-minutes."]}}